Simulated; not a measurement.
{"formula": "Ba5LaSe6", "space_group": "C2/m", "property": "orbital make-up of the electronic states", "method": {"name": "r²SCAN+rVV10, with Löwdin's projections of the states", "program": "our DFT code", "known_error": "In our tests on 61 crystals, our DFT code and VASP agreed within 0.05 eV on a centre and 1 point on a share nine times in ten, but another choice of orbitals often changes a share by 10 to 60% of itself, and typically moves a centre by 0.1 eV, or by 0.3 for an early metal's d and 0.7 for a metal's p."}, "notes": ["Our DFT code projects the states on free atoms' orbitals, made orthogonal by Löwdin's method, and our own script averages over energy, so counts and shares are approximate.", "A shell's centre is the mean energy of the middle 80% of its filled states, over all its element's atoms, and its marks are the means around their 10% and 90% points. Its count includes its share of the bonds, so a formally empty shell has one too.", "Energies are from the Fermi level, and states are counted down to −12 eV, or −17 for Ba 5p, La 5d and Se 4p. A shell may have gaps between its marks, so its centre is a mean and needn't be a level. Weight in a distant band can pull a mark far out, and the centre too.", "Densities of states are of both spins, and are converged to about 5%, except beside narrow peaks and in dips. Those at the Fermi level are averaged over about 0.1 eV, so beside a steep edge they take in its tail.", "The rest of the states lies in shells that aren't named, such as most elements' outer s, or in no orbital, as between the atoms. Most metals' empty p shells aren't projected on, so their neighbours' counts and shares take in part of that weight.", "The empty d shell of Ba is projected on for the shares, and not for the counts.", "The d shells of Ba and La are wide enough to take in part of the neighbours' states, so their weight in the filled states and at the Fermi level can be too high.", "The f shell of La is empty in the free atom, so its count is mixed in from other states, and its weight in the filled states and at the Fermi level depends much on the projection.", "These states are calculated without spin–orbit coupling, which would split Ba 5p and Se 4p."], "values": {"filled_shells": {"Ba 5p": {"electrons_per_atom": 6.0, "centre_eV": -14.43, "lower_mark_eV": -15.1, "upper_mark_eV": -13.3}, "La 5d": {"electrons_per_atom": 1.9, "centre_eV": null, "lower_mark_eV": null, "upper_mark_eV": -0.8}, "La 4f": {"electrons_per_atom": 0.2, "centre_eV": -3.26, "lower_mark_eV": -3.8, "upper_mark_eV": -1.6}, "Se 4p": {"electrons_per_atom": 5.3, "centre_eV": -3.66, "lower_mark_eV": -4.4, "upper_mark_eV": -3.1}}, "states_at_the_fermi_level_per_eV_per_atom": 0.24, "mean_states_per_eV_per_atom_in_ranges_from_the_fermi_level": {"−1.5 to 0 eV": 0.056, "−0.3 to 0 eV": 0.19, "0 to 0.3 eV": 0.31, "0 to 1.5 eV": 1.14}, "shares_at_the_fermi_level_percent": {"Ba 5d": 69, "La 5d": 20, "Se 4p": 5, "La 4f": 3, "the rest": 4}, "states_at_the_fermi_level_per_eV_per_atom_of_its_element": {"Ba 5d": 0.4, "La 5d": 0.58, "La 4f": 0.091, "Se 4p": 0.024}}, "structure": {"cell": {"a": 7.967, "b": 13.777, "c": 7.953, "beta": 109.49}, "sites": [["Ba", "2a", 0, 0, 0], ["Ba", "4g", 0, 0.3299, 0], ["Ba", "4h", 0, 0.1659, 0.5], ["La", "2d", 0, 0.5, 0.5], ["Se", "4i", 0.2649, 0, 0.7416], ["Se", "8j", 0.2379, 0.3418, 0.739]], "relaxed_in": "r²SCAN+rVV10", "starting_structure": "a calculated one from the Alexandria database"}, "ground_state": {"method": "r²SCAN+rVV10", "program": "our DFT code", "energy_above_hull_meV_per_atom": 20, "magnetic_order": "none"}, "notes_on_the_results": {"notes": ["Part of La 5d lies far down, among the s bands, which pull its lower mark down to −11.6 eV, and can pull its centre too, which comes out at −4.18 eV, so neither is given as a value.", "Within 1.5 eV of the Fermi level the density of states, per eV and atom and averaged over about 0.1 eV, is highest (4.43) at +1.10 eV. It stays above half of that from +0.98 to +1.23 eV. Unaveraged, it is under 0.002, as in a gap or a very light band, from about −2.75 to −0.55 eV.", "The remaining notes are on the crystal's structure and ground state.", "The ground state's Fermi level lies about 0.6 eV above a gap of about 2.2 eV, with 1 electron between them for every 12 atoms."]}, "run_times": {"this_property": ["Our DFT code, r²SCAN+rVV10 single point with density of states, 2 runs (12 atoms, 180 k-points, 900-point k-mesh for the density of states): 73 s to 1.9 min each on 16 vCPUs.", "Of these, the runs added for the analysis of the shells (methods run: r²SCAN+rVV10) used 19 vCPU-minutes.", "Of these, the runs added for the analysis of the Fermi level (methods run: r²SCAN+rVV10) used 30 vCPU-minutes.", "A calculation may also rest on runs that weren't added for it."]}}